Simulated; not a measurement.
{"formula": "K3NbBr2Cl6", "space_group": "C2/m", "property": "spin–orbit splittings at the band edges", "method": {"name": "r²SCAN with spin–orbit coupling", "program": "dft", "known_error": "In our tests on 11 semiconductors with no atom heavier than tellurium, r²SCAN's split-off energies were typically 5% under the measured ones (in Carrier and Wei, arXiv:cond-mat/0403409), while its gaps are usually too narrow, and its spin splittings have had only one test against measurement (Sakano et al., arXiv:1205.3005)."}, "notes": ["The bands, and so the gap, were made self-consistent with spin–orbit coupling, with no atom moved.", "The crystal has an inversion, which with time reversal keeps every level twofold, so no band's spins are split.", "The remaining notes are on the crystal's structure and ground state.", "The gap of a halide in r²SCAN+rVV10 is typically 25 to 35% too narrow, by our tests."], "caution": "Some of these results are doubtful; see the notes after them.", "structure": {"cell": {"a": 15.917, "b": 8.613, "c": 5.535, "beta": 90.62}, "sites": [["K", "2a", 0, 0, 0], ["K", "4f", 0.25, 0.25, 0.5], ["Nb", "2d", 0, 0.5, 0.5], ["Br", "4i", 0.1933, 0, 0.1056], ["Cl", "4i", 0.3813, 0, 0.7495], ["Cl", "8j", 0.0649, 0.3045, 0.7388]], "relaxed_in": "r²SCAN+rVV10", "starting_structure": "a calculated one from the Alexandria database"}, "values": {"r²SCAN_gap_without_the_coupling_eV": 1.18, "r²SCAN_gap_with_the_coupling_eV": 1.05, "valence_top_at": "Γ", "conduction_bottom_at": "Γ", "valence_spin_splitting_meV": 0, "valence_spin_splitting_coefficient_α_eV_Å": 0, "conduction_spin_splitting_meV": 0, "conduction_spin_splitting_coefficient_α_eV_Å": 0}, "ground_state": {"method": "r²SCAN+rVV10", "program": "dft", "energy_above_hull_meV_per_atom": 72, "magnetic_order": "none"}, "notes_on_the_results": {"notes": ["Without the coupling, the valence edge at Γ has three levels within 223 meV. With it, the second pair of levels there lies 120 meV lower than the first, and the third 384 meV lower. The closest fit to one threefold level has a split-off energy of 269 meV. That doesn't count as a value, since without the coupling another level lies only 120 meV beyond them, and may be among those pairs.", "Without the coupling, the conduction edge isn't a threefold level that lies clear of the other bands, so it gets no split-off energy."]}, "run_times": {"this_property": ["r²SCAN single point, 2 runs (12 atoms): 7 s (24 k-points) and 24 s (120 k-points) on 4 vCPUs (Intel Xeon).", "r²SCAN single point with band energies (12 atoms, 24 k-points, bands at 62 k-points): 14 s on 16 vCPUs (Intel Xeon).", "r²SCAN single point with band energies (12 atoms, 24 k-points, bands at 5 k-points): 8 s on 4 vCPUs (Intel Xeon).", "r²SCAN+SOC single point with band energies (12 atoms, 24 k-points, with a search for the band edges over many further k-points): 18 s on 16 vCPUs (Intel Xeon).", "Together these used 11 vCPU-minutes."]}}